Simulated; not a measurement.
{"series": "Reductive elimination of H–NEtMe from MH(NEtMe), in the gas", "what_changes": "the central atom, M", "about": "These values are gathered from the members' own records, and the series may have further members that aren't given here. A pair of members is compared in the methods that have both. The methods disagree on it if two put it in opposite orders, each by more than any stated margin, and it's otherwise too close to tell if one is within that margin. Signs are counted likewise. A percentage is null where the mean size is within the margin. Agreement between methods doesn't show that they're right.", "quantities": [{"quantity": "the reaction's enthalpy at 298 K, in kJ/mol", "methods_and_checks": ["Single points, in Gaussian bases, on PBE0-D3(BJ) structures, with shared vibrational and spin–orbit terms. CCSD(T) is in a triple-zeta basis, with MP2's correction to quadruple zeta. A member may never have been made. The check that follows covers only the members that are marked as within it. On 16 measured enthalpies of reductive elimination (of H2, CH4, SiH4 or a halogen, mostly from groups 13 and 14), ωB97M-V is off by a mean of 11 kJ/mol (3.7%), and passes the marks that were set beforehand."], "members": [{"member": "ZnH(NEtMe)", "note": "In ωB97M-V, the saddle is a mixture of spins (⟨S²⟩ is 0.26, against 0.00 for a pure singlet), and its energy isn't corrected for that.", "ωB97M-V": -2.6, "PBE0-D3(BJ)": -1.8, "r²SCAN-D4": 20.6, "ωB97M(2)": 5.3, "CCSD(T)": 14.3}, {"member": "SeH(NEtMe)", "ωB97M-V": 119.2, "PBE0-D3(BJ)": 130.3, "r²SCAN-D4": 131.9, "ωB97M(2)": 130.4, "CCSD(T)": 123.3}, {"member": "TeH(NEtMe)", "note": "Te has a degenerate ground state, whose spin–orbit lowering (about 27 kJ/mol to first order) is treated only roughly, and may be missed in part or wholly. Every method shares that error.", "ωB97M-V": 46.1, "PBE0-D3(BJ)": 57.0, "r²SCAN-D4": 53.9, "ωB97M(2)": 57.7, "CCSD(T)": 53.9}], "agreement": {"margin": 4.0, "all methods": {"on_each_member's_sign": {"agree": 2, "disagree": 0, "too_close_to_tell": 1}, "on_each_pair's_order": {"agree": 3, "disagree": 0}}, "PBE0-D3(BJ) against ωB97M-V": {"on_each_member's_sign": {"agree": 2, "disagree": 0, "too_close_to_tell": 1}, "on_each_pair's_order": {"agree": 3, "disagree": 0}, "mean_difference": 7.6, "mean_absolute_difference_as_percent_of_the_mean_size": 13.6, "mean_absolute_difference_in_changes_between_members_as_percent_of_their_mean_size": 8.5}, "r²SCAN-D4 against ωB97M-V": {"on_each_member's_sign": {"agree": 2, "disagree": 0, "too_close_to_tell": 1}, "on_each_pair's_order": {"agree": 3, "disagree": 0}, "mean_difference": 14.6, "mean_absolute_difference_as_percent_of_the_mean_size": 26.0, "mean_absolute_difference_in_changes_between_members_as_percent_of_their_mean_size": 12.6}, "ωB97M(2) against ωB97M-V": {"on_each_member's_sign": {"agree": 2, "disagree": 0, "too_close_to_tell": 1}, "on_each_pair's_order": {"agree": 3, "disagree": 0}, "mean_difference": 10.2, "mean_absolute_difference_as_percent_of_the_mean_size": 18.3, "mean_absolute_difference_in_changes_between_members_as_percent_of_their_mean_size": 3.0}, "CCSD(T) against ωB97M-V": {"on_each_member's_sign": {"agree": 2, "disagree": 0, "too_close_to_tell": 1}, "on_each_pair's_order": {"agree": 3, "disagree": 0}, "mean_difference": 9.6, "mean_absolute_difference_as_percent_of_the_mean_size": 17.2, "mean_absolute_difference_in_changes_between_members_as_percent_of_their_mean_size": 10.5}}}, {"quantity": "the saddle point's enthalpy over the separate reactants at 298 K, in kJ/mol", "methods_and_checks": ["Single points, in Gaussian bases, on PBE0-D3(BJ) structures, with shared vibrational and spin–orbit terms. CCSD(T) is in a triple-zeta basis, with MP2's correction to quadruple zeta. A member may never have been made. The check that follows covers only the members that are marked as within it. A check on 9 measured activation energies (of β-hydride elimination from alkyls of B, Al and Ga, and of the decay of SiH4, Si2H6 and GeH4) missed its marks, as only 5 gave a saddle in PBE0. With ωB97M-V added for such saddles, 9 of the same cases give one, and ωB97M-V is off by a mean of 10 kJ/mol (6.3%), and most on Si2H6, whose saddle lies under its products. Its changes between like molecules are 83% off, and too few are clear for a verdict."], "members": [{"member": "ZnH(NEtMe)", "note": "In ωB97M-V, the saddle is a mixture of spins (⟨S²⟩ is 0.26, against 0.00 for a pure singlet), and its energy isn't corrected for that.", "ωB97M-V": 258.1, "PBE0-D3(BJ)": 235.7, "r²SCAN-D4": 224.9, "ωB97M(2)": 259.5, "CCSD(T)": 234.4}, {"member": "SeH(NEtMe)", "note": "The saddle is a singlet, and leads to products of that spin or to their complex. Reaching the triplet product needs a change of spin, and a saddle in that spin may lie lower.", "ωB97M-V": 141.2, "PBE0-D3(BJ)": 133.1, "r²SCAN-D4": 126.5, "ωB97M(2)": 138.4, "CCSD(T)": 134.3}, {"member": "TeH(NEtMe)", "note": "The saddle is a singlet, and leads to products of that spin or to their complex. Reaching the triplet product needs a change of spin, and a saddle in that spin may lie lower. Te has a degenerate ground state, whose spin–orbit lowering (about 27 kJ/mol to first order) is treated only roughly, and may be missed in part or wholly. Every method shares that error.", "ωB97M-V": 138.7, "PBE0-D3(BJ)": 127.7, "r²SCAN-D4": 120.6, "ωB97M(2)": 133.7, "CCSD(T)": 129.2}], "agreement": {"margin": 4.0, "all methods": {"on_each_member's_sign": {"agree": 3, "disagree": 0}, "on_each_pair's_order": {"agree": 2, "disagree": 0, "too_close_to_tell": 1}}, "PBE0-D3(BJ) against ωB97M-V": {"on_each_member's_sign": {"agree": 3, "disagree": 0}, "on_each_pair's_order": {"agree": 2, "disagree": 0, "too_close_to_tell": 1}, "mean_difference": -13.8, "mean_absolute_difference_as_percent_of_the_mean_size": 7.7, "mean_absolute_difference_in_changes_between_members_as_percent_of_their_mean_size": 12.0}, "r²SCAN-D4 against ωB97M-V": {"on_each_member's_sign": {"agree": 3, "disagree": 0}, "on_each_pair's_order": {"agree": 2, "disagree": 0, "too_close_to_tell": 1}, "mean_difference": -22.0, "mean_absolute_difference_as_percent_of_the_mean_size": 12.3, "mean_absolute_difference_in_changes_between_members_as_percent_of_their_mean_size": 15.5}, "ωB97M(2) against ωB97M-V": {"on_each_member's_sign": {"agree": 3, "disagree": 0}, "on_each_pair's_order": {"agree": 2, "disagree": 0, "too_close_to_tell": 1}, "mean_difference": -2.13, "mean_absolute_difference_as_percent_of_the_mean_size": 1.7, "mean_absolute_difference_in_changes_between_members_as_percent_of_their_mean_size": 5.4}, "CCSD(T) against ωB97M-V": {"on_each_member's_sign": {"agree": 3, "disagree": 0}, "on_each_pair's_order": {"agree": 2, "disagree": 0, "too_close_to_tell": 1}, "mean_difference": -13.4, "mean_absolute_difference_as_percent_of_the_mean_size": 7.5, "mean_absolute_difference_in_changes_between_members_as_percent_of_their_mean_size": 14.1}}}]}